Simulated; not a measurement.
{"formula": "BaMn2Sb2", "space_group": "I4/mmm", "property": "sound speeds, the Debye temperature, and rough estimates of the thermal conductivity", "method": {"name": "Christoffel's equation for sound, starting from the crystal as relaxed in r²SCAN+D3", "program": "dft", "run_in": "r²SCAN+D3", "by_quantity": ["Debye temperature, longitudinal speed of sound, transverse speed of sound: r²SCAN+D3, from the elastic constants"], "in_general": "The elastic constants, from strained cells in the ground state's own method, give the speeds and the Debye temperature. Cahill's model gives the conductivity of a glass, and Slack's formula a rough one for the crystal, with no scattering calculated and the anharmonicity guessed from Poisson's ratio. In our test on 51 measured crystals, with r²SCAN's elastic constants, Slack's was typically off by a factor of 2.6, either way. The ground state's own program gives the stresses. Our own scripts fit the elastic constants to them, and apply the published formulas."}, "caution": "Some of these results are doubtful; see the notes after them.", "values": {"longitudinal_sound_speed_of_a_polycrystal_in_km/s": 3.5, "shear_sound_speed_of_a_polycrystal_in_km/s": 1.96, "Debye_mean_of_the_sound_speeds_in_km/s": 2.16, "highest_sound_speed_in_any_direction_in_km/s": 3.82, "lowest_sound_speed_in_any_direction_in_km/s": 1.76, "acoustic_impedance_of_a_polycrystal_in_MRayl": 20.8, "Debye_temperature_from_the_elastic_constants_in_K": 214, "least_lattice_thermal_conductivity_at_300_K_by_Cahill's_model_in_W/(m_K)": 0.44, "lattice_thermal_conductivity_at_300_K_by_Slack's_formula_in_W/(m_K)": 4.0}, "structure": {"cell": {"a": 4.386, "c": 14.247}, "sites": [["Ba", "2a", 0, 0, 0], ["Mn", "4d", 0, 0.5, 0.25], ["Sb", "4e", 0, 0, 0.3644]], "relaxed_in": "r²SCAN+D3", "starting_structure": "a calculated one from the Materials Project"}, "notes_on_the_results": {"notes": ["Sound, from the elastic constants by the DFT code's r²SCAN+D3: in a polycrystal 3.50 km/s lengthwise and 1.96 in shear, from a bulk modulus of 42.4 GPa, a shear modulus of 22.8 GPa and a density of 5.95 g/cm³. Its acoustic impedance is 20.8 MRayl.", "The three waves' speeds in km/s are 3.82, 1.99 and 1.87 along a; 3.15, 1.87 and 1.87 along c. Over all directions they range from 1.76 to 3.82.", "Debye temperature: 214 K, from a mean speed of 2.16 km/s, which is over the single crystal's directions and weights the slowest waves most.", "Cahill's model gives 0.44 W/(m K) at 300 K for the conductivity that its lattice would have as a glass, which is roughly the least that it could have.", "Slack's formula gives 4 W/(m K) at 300 K, for 5 atoms in the primitive cell and a Grüneisen parameter of 1.61, which is only guessed from Poisson's ratio, 0.27. No scattering of phonons was calculated."], "on_the_method": {"caveats": ["D3's coefficients change steeply with this crystal's size, which may have given it a false cell, energy, modulus or magnetic order."]}}, "run_times": {"this_calculation": ["r²SCAN+D3 relaxation in a fixed cell for the elastic constants, 5 runs (5 atoms, 16×16×16 k-mesh, spin-polarised): from 62 s (1 step) to 8.8 min (4 steps) on 16 vCPUs (AMD EPYC), summing to 26 min."]}}